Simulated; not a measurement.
{"formula": "ZrCrPd14", "space_group": "P4/mmm", "property": "altermagnetism and spin splitting", "method": {"name": "r²SCAN", "program": "dft", "known_error": "Its classing of a given order agreed with a second analysis for all 137 antiferromagnets in our tests, so it is as sure as the calculated order and structure."}, "notes": ["The remaining notes are on the crystal's structure and ground state.", "r²SCAN puts the magnetic metals Cr, Fe and Co too low in energy beside many of their compounds, so one that has been made can seem unstable, most of all where that element is among its competing phases.", "r²SCAN can give a metal moments that are too large, or that the real one lacks, and can choose the wrong order."], "values": {"is_altermagnet": false, "largest_spin_moment_within_a_sphere_μB": 3.34}, "structure": {"cell": {"a": 5.555, "c": 7.869}, "sites": [["Zr", "1a", 0, 0, 0], ["Cr", "1c", 0.5, 0.5, 0], ["Pd", "1b", 0, 0, 0.5], ["Pd", "1d", 0.5, 0.5, 0.5], ["Pd", "2e", 0, 0.5, 0.5], ["Pd", "2f", 0, 0.5, 0], ["Pd", "8r", 0.2511, 0.2511, 0.2474]], "relaxed_in": "r²SCAN", "starting_structure": "a calculated one from the Alexandria database"}, "ground_state": {"method": "r²SCAN", "program": "dft", "energy_above_hull_meV_per_atom": 22, "magnetic_order": "antiferromagnetic"}, "notes_on_the_results": {"notes": ["In the calculated order, spins are parallel out to 5.56 Å, and opposed in 1/3 of the Cr–Cr pairs at 7.86 Å and in all at 9.63 Å. The real crystal's pattern can be another.", "It isn't an altermagnet, since a translation takes one spin's atoms to the other's, which makes the two spins' bands the same at every k-point. None of the orders that were searched is one."]}}